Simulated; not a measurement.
{"formula": "Sr2YRuO6", "space_group": "P2_1/c", "property": "vacancy", "of": {"defect": "O vacancy", "site": ["O", "4e", 0.3425, 0.2302, 0.0394], "charge": 0}, "method": {"name": "r²SCAN supercell, relaxed in a fixed cell", "program": "dft", "known_error": "In 25 pure metals the vacancy's energy was 0.3 eV from the measured one on average and up to 1.1 eV off, and O's in twelve oxides 0.8 eV and up to 1.9; no alloy or metallic compound was checked, and of magnetic compounds only two oxides, whose O vacancies were 0.3 and 0.9 eV too high."}, "notes": ["It is in an antiferromagnetic supercell of 80 atoms that repeats every 11.5 Å.", "In the compound the chemical potential of O is at most its element's, and wherever it is lower, the vacancy costs less by as much.", "This functional tends to spread electrons that may really be localised, with a distortion and a deep level, and no starting structure was made to localise a single one.", "Only the neutral defect was calculated, though in a crystal with a gap a charged one may cost less.", "An element's sites are numbered in the order in which the structure lists them.", "The remaining notes are on the crystal's structure and ground state.", "r²SCAN can choose the wrong magnetic order, or give one to a crystal that really has none."], "caution": "The crystal's structure or ground state is in some doubt; see the notes after the results.", "structure": {"cell": {"a": 5.767, "b": 5.808, "c": 9.969, "beta": 124.98}, "sites": [["Sr", "4e", 0.2585, 0.0338, 0.7508], ["Y", "2a", 0, 0, 0], ["Ru", "2d", 0.5, 0, 0.5], ["O", "4e", 0.1944, 0.0176, 0.2667], ["O", "4e", 0.2694, 0.6999, 0.0375], ["O", "4e", 0.3425, 0.2302, 0.0394]], "relaxed_in": "r²SCAN", "starting_structure": "a calculated one from the Materials Project"}, "values": {"formation_energy_with_its_atom_put_in_its_element_eV": 4.24, "the_same_with_no_atom_moved_eV": 4.91, "element_as": "O₂ molecules", "change_of_net_moment_muB": null}, "ground_state": {"method": "r²SCAN", "program": "dft", "energy_above_hull_meV_per_atom": 0, "magnetic_order": "antiferromagnetic"}, "notes_on_the_results": {"notes": ["Of the sites that DFT relaxed, the cheapest is O3.", "Relaxing moves the nearest atoms: 1 Ru by 0.02 Å inwards; 1 Y by 0.09 Å outwards.", "It has a net moment of 1.02 μB. This cell's electrons don't divide between the spins in whole numbers, as a lone defect's would, so its moment is unsure. The crystal's gap in r²SCAN is 1.10 eV, and the vacancy leaves 1.0 electrons in it, about 0.4 eV above the valence band, and 1.0 electrons in the conduction band or near it. Electrons or holes crowd the band of so small a cell, and an estimate of that, 0.12 eV, has been taken off the energy. Even so, the vacancy's energy can lie 0.5 eV from a lone one's.", "A learned potential (PET-OMat) gave DFT its first guesses, and found no other low minimum by pushing the atoms around this vacancy. Also relaxed: O1, 0.01 eV higher (its largest move is Sr's 0.18 Å and its highest filled level lies about 1.2 eV above the valence band); O2, 0.01 eV higher (its largest move is Sr's 0.20 Å and its highest filled level lies about 1.2 eV above the valence band).", "The remaining notes are on the crystal's structure and ground state.", "Without a U, the gap in r²SCAN of a compound with moments on an open d shell can be several times too narrow.", "The ground state leaves out spin–orbit coupling, which is strong on Ru, and can change or remove the moments, and with them the order and any gap."]}, "run_times": {"this_property": ["The learned potential PET-OMat, relaxations of a supercell with a vacancy (79 atoms, 3 defect positions): 74 s on 16 vCPUs (AMD EPYC).", "r²SCAN relaxation in a fixed cell, 4 runs (6 k-points, spin-polarised): from 46 s (80 atoms, 5 steps) to 76 s (79 atoms, 6 steps) on 16 vCPUs (AMD EPYC), summing to 4.2 min.", "r²SCAN single point, 10 runs (spin-polarised): from 14 s (20 atoms, 64 k-points) to 96 s (79 atoms, 16 k-points) on 16 vCPUs (AMD EPYC), summing to 8.9 min.", "r²SCAN single point (20 atoms, 24 k-points, spin-polarised): 15 s on 4 vCPUs (AMD EPYC).", "Together these used 3.8 vCPU-hours.", "Its runs, timed or not, include those on the perfect crystal, but not any shared ones behind its element's energy."]}}